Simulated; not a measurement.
{"formula": "MgNi2Al3", "space_group": "P4/mmm", "property": "optical response and colour of a metal", "method": {"name": "r²SCAN", "program": "dft", "known_error": "In our tests on 21 metals, its reflectance near 633 nm missed the measured one by 4 percentage points in the median, but by 19 to 28 in copper, TiN and AuAl₂, and in an earlier test by 38 in VN."}, "notes": ["The spectrum is that of independent particles, without local fields or spin–orbit coupling. The free electrons' damping isn't calculated, but taken as 0.1 eV. The transitions between bands are smeared by 0.1 eV, and their lifetimes, which would smooth peaks and dips, are left out.", "A reflectance is a flat surface's at normal incidence, and the colour is that of its mirror reflection in daylight. They and ε are means over polarisations. The film is free-standing and has that mean ε, and the sunlight is AM1.5G. The sphere is far smaller than the wavelength, and a value for a range is a mean over photon energy. The dip is the lowest clear local minimum from 390 to 750 nm, and its place is only rough.", "The lowest plasmon is taken as the first energy at which ε₁ rises through zero with an ε₂ under 2, or under 5 if that zero is sharp. The strongest peak of energy loss can lie far higher. Over 8 eV ε₁ often grazes zero, so the plasmon can be many eV wide, and another zero could have counted. Its energy hasn't been tested against measurement."], "structure": {"cell": {"a": 2.847, "c": 10.354}, "sites": [["Mg", "1a", 0, 0, 0], ["Ni", "2g", 0, 0, 0.3614], ["Al", "1d", 0.5, 0.5, 0.5], ["Al", "2h", 0.5, 0.5, 0.2198]], "relaxed_in": "r²SCAN", "starting_structure": "a calculated one from the Alexandria database"}, "values": {"unscreened_plasma_energy_of_free_electrons_eV": 6.19, "least_unscreened_plasma_energy_over_polarisations_eV": 5.2, "polarisation_of_plasmon_and_onset": "across c", "lowest_plasmon_eV": 16.71, "interband_onset_eV": null, "reflectance_percent": {"450 nm": 54, "550 nm": 56, "633 nm": 58, "650 nm": 60}, "permittivity_at_633_nm": {"ε1": -7.7, "ε2": 15}, "dip_in_reflectance": {"wavelength_nm": 470, "reflectance_percent": 51}, "interband_ε2": {"0.5 eV": 58, "0.75 eV": 32, "1 eV": 30, "1.25 eV": 26, "1.5 eV": 27, "2 eV": 15, "3 eV": 15, "5 eV": 6.5}, "plasmonic_quality_−ε1/ε2_at_633_nm": 0.51, "colour_CIELAB": {"L*": 79, "a*": 0, "b*": 2, "C*": 2}, "sunlight_absorbed_by_an_opaque_piece_percent": 33, "daylight_through_a_10_nm_film_percent": 28, "width_of_hyperbolic_range_eV": 0.0, "absorption_of_a_small_sphere_in_water_um2_per_um3": {"400 to 700 nm": 16, "700 to 1350 nm": 4.7}, "mean_interband_ε2_from_800_to_2500_nm": 31}, "ground_state": {"method": "r²SCAN", "program": "dft", "energy_above_hull_meV_per_atom": 105, "magnetic_order": "none"}, "notes_on_the_results": {"notes": ["The free electrons' plasma energy is 6.19 eV (6.6 across c and 5.2 along c). The plasmon is given for light polarised across c, where the crystal conducts best. That polarisation's ε₁ first rises through zero at 2.07 eV, but with an ε₂ of 13 that is too damped to count as a plasmon. The lowest zero that is sharp, or has little loss, is the plasmon at 16.71 eV.", "For light polarised across c, the ε₂ of the transitions between bands is already over 1 at 0.3 eV, the lowest energy that is looked at, so no onset is given. A clear window, in which it stays under 1 just above the plasmon, is looked for only where the plasmon lies under 5 eV.", "At 633 nm, by axis, ε is −2.5 + 12i across c and −18 + 22i along c. Depending on the polarisation, it reflects 50% across c and 73% along c, a contrast of 24 points by the unrounded values.", "The absorption of a small sphere of it in water has no strong, clear peak between 0.5 and 5 eV, but rises to 81 μm² per μm³ by 5 eV. The sphere's plasmon needs ε₁ near −3.5 and a small ε₂.", "From 2.08 eV to 2.72 eV, ε₁ is negative for one polarisation and positive for another, and that is the widest of several such stretches. But to count as hyperbolic it has to be larger in size than ε₂ in both, and no such range is 0.05 eV wide. Within that stretch it comes nearest at 2.24 eV, where ε is 1.3 + 15i across c and −14 + 16i along c."]}, "run_times": {"this_property": ["r²SCAN single point with independent-particle optics (6 atoms, 726 k-points, 363-point k-mesh for the optics, 66 bands, k·p interpolation between the k-points): 74 s on 4 vCPUs (Intel Xeon)."]}}